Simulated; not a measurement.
{"formula": "Ba4SrO5", "space_group": "I4/m", "property": "refractive index and optical absorption", "method": {"name": "r²SCAN by independent particles, moved to HSE06's gap, without excitons, local fields, phonons or spin–orbit coupling", "program": "dft", "known_error": "In our tests on 54 crystals with direct gaps over 1.2 eV, it missed the refractive index measured below the gap by 3% on average, while Abbe numbers were about a quarter too high, and absorption near the edge was often only half the measured."}, "notes": ["The onsets share the error of HSE06's gap. In our tests on 150 semiconductors to which it gave 1 to 4 eV, HSE06 missed the measured gap by 0.3 eV on average, and was up to about 1 eV too narrow in ionic ones.", "Coordinates of k are in the reciprocal axes of the conventional cell.", "The remaining notes are on the crystal's structure and ground state.", "The gap in r²SCAN is typically 20 to 30% too narrow, by our tests."], "values": {"refractive_index_at_long_wavelengths": 1.91, "electronic_permittivity": 3.64, "refractive_index_at_589_nm": 1.95, "birefringence_at_long_wavelengths": 0.003, "birefringence_at_589_nm": 0.003, "abbe_number": 28, "onset_of_direct_absorption_at_1_per_μm_eV": 3.73, "onset_above_band_gap_eV": 0.24, "onset_of_direct_absorption_at_10_per_μm_eV": 4.86, "direct_absorption_at_589_nm_per_μm": 0, "efficiency_of_an_ideal_solar_cell_0.5_μm_thick_by_direct_absorption_percent": 0.5}, "structure": {"cell": {"a": 8.649, "c": 5.473}, "sites": [["Ba", "8h", 0.2024, 0.3984, 0], ["Sr", "2a", 0, 0, 0], ["O", "2b", 0, 0, 0.5], ["O", "8h", 0.0953, 0.7137, 0]], "relaxed_in": "r²SCAN", "starting_structure": "a calculated one from the Alexandria database"}, "ground_state": {"method": "r²SCAN", "program": "dft", "energy_above_hull_meV_per_atom": 15, "magnetic_order": "none"}, "notes_on_the_results": {"notes": ["Every transition is moved up by 0.95 eV, which makes the least direct gap 3.49 eV, as in HSE06. That is also its band gap.", "The transition across r²SCAN's least direct gap, at the zone-boundary point k = (1, 0, 0), is forbidden or nearly so: its Kane energy 2|p|²/m is under 0.01 eV. The first transition at that point whose mean Kane energy is 1 eV or more lies 1.75 eV higher.", "The polarisations' onsets lie close together: their spread, from where one reaches 1 per μm to where all do, is 0.03 eV.", "Up to 10 eV, the mean ε₂, smoothed, has a peak of 5.4 at 9.4 eV."]}, "run_times": {"this_property": ["HSE06 single point with band energies (10 atoms, 45 k-points, bands at 2 k-points): 42 s on 16 vCPUs (AMD EPYC).", "r²SCAN single point with independent-particle optics, 2 runs (10 atoms, 96 k-points): 7 s (1 k-point for the optics, 44 empty bands) and 2.0 min (65 empty bands) on 4 vCPUs (AMD EPYC).", "Together these used 20 vCPU-minutes."]}}